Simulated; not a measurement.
{"formula": "PuH2Cl", "space_group": "R-3m", "property": "refractive index and optical absorption", "method": {"name": "r²SCAN+rVV10 by independent particles, moved to HSE06's gap, without excitons, local fields, phonons or spin–orbit coupling", "program": "dft", "known_error": "In our test on PbTe, whose gap spin–orbit coupling nearly closes, this method falsely made it a solar cell of 28% efficiency."}, "notes": ["Spin–orbit coupling, which is left out, splits a partly filled f shell, and may change the gap and this spectrum markedly.", "The onsets share the error of HSE06's gap. We have no test on such magnets, and in our tests on four magnetic dioxides of actinides HSE06 missed the measured gap by 0.3 eV on average.", "Coordinates of k are in the reciprocal axes of the conventional cell.", "The remaining notes are on the crystal's structure and ground state.", "A partly filled 5f shell has several states in r²SCAN, and a calculation can end in one that is up to 0.1 eV per atom above the lowest, with another gap and another ranking of the magnetic orders.", "r²SCAN puts the filled 5f levels of plutonium too high and the empty ones too low, so the real gap may be much wider than r²SCAN's.", "The ground state's two gaps alone don't show whether spin–orbit coupling has inverted the bands.", "With spin–orbit coupling a gap in r²SCAN+rVV10 is usually too narrow, unless the bands are inverted, so it needn't be nearer the real one than the gap without.", "r²SCAN+rVV10 can choose the wrong magnetic order, or give one to a crystal that really has none."], "caution": "Some of these results are doubtful; see the notes after them.", "structure": {"cell": {"a": 3.802, "c": 29.421}, "sites": [["Pu", "6c", 0, 0, 0.1107], ["H", "6c", 0, 0, 0.188], ["H", "6c", 0, 0, 0.4523], ["Cl", "6c", 0, 0, 0.2839]], "relaxed_in": "r²SCAN+rVV10", "starting_structure": "a calculated one, made by putting other elements into a structure from the Materials Project or the Crystallography Open Database and relaxing it with the learned potential PET-OMat"}, "values": {"refractive_index_at_long_wavelengths": 2.1, "electronic_permittivity": 4.43, "refractive_index_at_589_nm": 2.17, "refractive_index_at_589_nm_by_polarisation": {"across c": 2.23, "along c": 2.05}, "birefringence_at_long_wavelengths": 0.143, "birefringence_at_589_nm": 0.182, "abbe_number": 19, "onset_of_direct_absorption_at_1_per_μm_eV": 3.33, "onset_above_band_gap_eV": 0.09, "onset_of_direct_absorption_at_10_per_μm_eV": 3.38, "direct_absorption_at_589_nm_per_μm": 0, "efficiency_of_an_ideal_solar_cell_0.5_μm_thick_by_direct_absorption_percent": 2.0}, "ground_state": {"method": "r²SCAN+rVV10", "program": "dft", "energy_above_hull_meV_per_atom": 0, "magnetic_order": "antiferromagnetic", "kind_of_order_is_decided_in_this_method": false}, "notes_on_the_results": {"notes": ["Spin–orbit coupling takes much of r²SCAN+rVV10's gap, so this spectrum, which lacks it, may be far from the real one.", "Every transition is moved up by 2.49 eV, which makes the least direct gap 3.31 eV, as in HSE06. The band gap in HSE06 is 3.24 eV, and without phonons nothing is absorbed between the two.", "The transition across r²SCAN+rVV10's least direct gap, at a point near k = (0.33, 0.33, 0), is forbidden or nearly so: its Kane energy 2|p|²/m is under 0.01 eV. No transition at that point up to 3.0 eV higher has a mean Kane energy of 1 eV. But absorption is strong just above that gap, so the transition across the least direct gap doesn't describe the edge.", "Some polarisation reaches 1 per μm at 3.33 eV, and at 3.60 eV all of them do, a spread of 0.28 eV. By axis, it is first reached at 3.33 eV across c and 3.60 eV along c.", "Up to 10 eV, the mean ε₂, smoothed by 0.1 eV, has 6 peaks, of which the lowest in energy and the most prominent are 2.5 at 3.6 eV, 2.7 at 5.6 eV, 5.9 at 8.2 eV and 4.7 at 9.0 eV.", "The shift exceeds the gap that it corrects, so the strength of the absorption near the edge is uncertain. Where that absorption is strong, the index is uncertain too, even at long wavelengths. In a magnet one shift for all transitions is crude, and those within an ion's own shell, which colour many such crystals, are missing. Local fields would lower the index and the absorption most for light polarised perpendicular to its layers. In our tests on four layered semiconductors, that index less the one within the layers was 0.2 to 0.6 too high, so a large birefringence may be half the real one, and a small one many times too small or of the wrong sign. With Pu, spin–orbit coupling could lower the edge by anything from almost nothing to about 1.2 eV, and no value from this spectrum is corrected for that. If p, d or f levels of Pu form a band edge, spin–orbit coupling mixes them, which can brighten a weak or forbidden transition, though not one that parity forbids, and can shrink the spread between polarisations. r²SCAN+rVV10 misplaces the f levels of Pu, so the transitions from or to them are unreliable.", "The remaining notes are on the crystal's structure and ground state.", "The ground state's moments on plutonium are the spins alone, without the orbital moments that spin–orbit coupling brings. The real moments on plutonium, and their order, may be quite different, or they may vanish.", "The magnetic order is undecided, since the states that were compared may fill their orbitals differently."]}, "run_times": {"this_property": ["HSE06 single point with band energies, 2 runs (8 atoms, 64 k-points, bands at 4 k-points, spin-polarised): 69 to 90 s each on 16 vCPUs (AMD EPYC).", "PBEsol+U single point, 2 runs (8 atoms, 25 k-points, spin-polarised): 6 to 10 s each on 4 vCPUs (AMD EPYC).", "PBEsol+U search for the lowest filling of the orbitals (8 atoms, 25 k-points, spin-polarised, light settings): 66 s on 4 vCPUs (AMD EPYC).", "r²SCAN+rVV10 single point with independent-particle optics, 2 runs (8 atoms, 432 k-points, spin-polarised): 78 s (1 k-point for the optics, 36 empty bands) and 9.8 min (51 empty bands, k·p interpolation between the k-points) on 4 vCPUs (AMD EPYC).", "Together these used 92 vCPU-minutes."]}}